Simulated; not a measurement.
{"formula": "Bi6AmO12", "space_group": "R-3", "property": "relaxed structure and formation energy", "method": {"name": "r²SCAN", "program": "dft", "known_error": "On layered and molecular crystals in our tests, it missed measured formation enthalpies by 0.09 eV per atom on average, and without dispersion forces made volumes 4% too large."}, "notes": ["DFT took every step of the relaxation. No distortion of lower symmetry was looked for, except any that an order of spins or orbitals brings, so the crystal may be unstable against one.", "The values with spin–orbit coupling rest on a further run, with no atom moved and the spins started along c. All the others leave it out. With Pa to Cm we haven't tested the coupling's effect on the formation energy against measurement, and it can differ much between functionals and between programs.", "The hull is built from a list of measured and predicted phases of these elements, in the same method. Most of those were relaxed by a learned potential and then loosely by DFT, which in a few left the potential's cell as it was.", "In our tests the cohesive energies of Th to Cm missed by up to 1 eV per atom.", "Without spin–orbit coupling, which lowers free atoms of Tl, Pb, Bi and Po, the cohesive energy is too high.", "The density takes Am's mass number as 243.", "A label such as O1 counts that element's sites, in the structure's order.", "Our list of phases has no other structure of this formula, so none was compared.", "Nearly all the compounds of Am from which the hull is built are copies of like elements' compounds, so a missing competing phase is likelier than usual.", "A partly filled 5f shell has several states in r²SCAN, and a calculation can end in one that is up to 0.1 eV per atom above the lowest, with another gap and another ranking of the magnetic orders. In our tests against measurement, r²SCAN bound trivalent americium too weakly, by about 0.8 eV for each Am atom, and tetravalent by 0.4. So it can make americium divalent where it really isn't.", "The moments on americium are the spins alone, without the orbital moment. In trivalent americium, the usual kind, the orbital moment cancels the spin, so americium may really have no moment.", "Americium has no stable isotope, so this crystal is radioactive.", "r²SCAN can choose the wrong magnetic order, or give one to a crystal that really has none."], "values": {"formation_energy_eV_per_atom": -1.479, "energy_above_hull_meV_per_atom": 40, "cohesive_energy_eV_per_atom": 4.11, "band_gap_eV": 0.22, "gap_is_direct": false, "least_direct_gap_eV": 0.4, "density_g_per_cm3": 9.2, "volume_Å3_per_atom": 16.04, "magnetic_order": "ferromagnetic", "kind_of_order_is_decided_in_this_method": true, "net_moment_μB_per_formula_unit": 3.0, "formation_energy_with_spin_orbit_eV_per_atom": -1.376, "band_gap_with_spin_orbit_eV": 0.27, "dimensions_of_bonding": 1, "is_polar": false, "nearest_neighbours_Å": {"Am–O": 2.09, "Bi–O": 2.16}, "neighbours": {"Bi": "7 O (3 at 2.16 to 2.20 and 4 at 2.62 to 2.88 Å)", "Am": "6 O at 2.09 Å [AmO₆ octahedron]", "O1": "4 Bi (2 at 2.16, 1 at 2.62 and 1 at 2.73 Å, the nearest two 133° apart)", "O2": "1 Am at 2.09 Å and 3 Bi (1 at 2.20, 1 at 2.86 and 1 at 2.88 Å)"}, "shortest_distances_of_other_pairs_Å": {"Bi–Bi": 3.76, "Bi–Am": 3.99}, "lowest_mixture_of_other_formulas": [{"formula": "Bi4O7", "space_group": "P-1", "share_of_atoms": 0.579, "formation_energy_eV_per_atom": -1.197, "structure_is_from": "the Materials Project"}, {"formula": "Bi2O3", "space_group": "P2_1/c", "share_of_atoms": 0.263, "formation_energy_eV_per_atom": -1.284, "structure_is_from": "the Materials Project"}, {"formula": "AmO2", "space_group": "Fm-3m", "share_of_atoms": 0.158, "formation_energy_eV_per_atom": -3.092}], "energy_above_that_mixture_meV_per_atom": 40}, "structure": {"cell": {"a": 10.519, "c": 9.543}, "sites": [["Bi", "18f", 0.0455, 0.237, 0.6565], ["Am", "3a", 0, 0, 0], ["O", "18f", 0.038, 0.1976, 0.3849], ["O", "18f", 0.0408, 0.182, 0.8797]], "relaxed_in": "r²SCAN", "before_relaxation": {"source": "a guess, made by putting other elements into another crystal's structure, with its cell estimated from like compounds, by learned potentials and a fit to DFT's volumes", "space_group": "R-3", "cell": {"a": 10.488, "c": 9.544}, "sites": [["Bi", "18f", 0.0437, 0.2403, 0.6524], ["Am", "3a", 0, 0, 0], ["O", "18f", 0.0377, 0.2024, 0.3899], ["O", "18f", 0.0386, 0.1798, 0.8793]]}}, "notes_on_the_results": {"notes": ["Through its 7 O, Bi shares edges with 8 Bi and 1 Am, and corners with 2 Bi and 1 Am. Through its 6 O, Am shares edges with 6 Bi, and corners with 6 Bi.", "The strongest bonds, judged by their lengths, form chains, and the shortest contact between those is Bi–O at 2.73 Å.", "The formation energy is relative to rhombohedral Bi, distorted double hcp Am (antiferromagnetic in r²SCAN, unlike the real metal) and O₂ molecules.", "The relaxed crystal is itself among the listed phases, one built by analogy with a form of Bi₆NpO₁₂.", "The band gap is indirect, from a point near k = (0.33, −0.01, 0.14) to the zone-boundary point k = (0, 1, 0.5). Both edges of the gap belong to the majority spin. The least direct gap within one spin lies at Γ. r²SCAN puts the filled 5f levels of americium too high and the empty ones too low, so the real gap may be much wider than r²SCAN's, as it was by 1.5 to 2 eV in our tests of three dioxides. Here k is in the reciprocal axes of the conventional cell.", "Spin–orbit coupling changes the gap by at most a third, and on average narrows the direct gaps by under a third of the least one, so the bands are taken not to be inverted by it."]}, "run_times": {"relaxation_and_ground_state": ["r²SCAN single point, 2 runs (19 atoms, 54 k-points, spin-polarised): 47 s (light settings) and 55 s on 4 vCPUs (Intel Xeon).", "r²SCAN single point, 10 runs (spin-polarised): from 15 s (19 atoms, 4×4×4 k-mesh, light settings) to 3.3 min (38 atoms, 32 k-points, light settings) on 16 vCPUs (Intel Xeon), summing to 13 min.", "r²SCAN single point (76 atoms, 16 k-points, spin-polarised, light settings): 4.2 min on 32 vCPUs (Intel Xeon).", "r²SCAN relaxation, 5 runs (spin-polarised): from 63 s (19 atoms, 144 k-points, 2 steps) to 27 min (76 atoms, 48 k-points, 4 steps) on 16 vCPUs (Intel Xeon), summing to 42 min.", "r²SCAN single point with band energies, 4 runs (19 atoms, spin-polarised): from 31 s (192 k-points, bands at 15 k-points) to 78 s (192 k-points, bands at 81 k-points) on 16 vCPUs, summing to 3.4 min.", "r²SCAN+SOC single point with band energies, 2 runs (19 atoms, 54 k-points): 2.2 min (bands at 13 k-points) and 8.0 min (with a search for the band edges over many further k-points) on 16 vCPUs (Intel Xeon).", "Together these used 21 vCPU-hours."]}}